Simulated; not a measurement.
{"formula": "BaCa3Ge2", "space_group": "Pmc2_1", "property": "orbital make-up of the electronic states", "method": {"name": "r²SCAN, with Löwdin's projections of the states", "program": "our DFT code", "known_error": "In our tests on 61 crystals, our DFT code and VASP agreed within 0.05 eV on a centre and 1 point on a share nine times in ten, but another choice of orbitals often changes a share by 10 to 60% of itself, and typically moves a centre by 0.1 eV, or by 0.3 for an early metal's d and 0.7 for a metal's p."}, "notes": ["Our DFT code projects the states on free atoms' orbitals, made orthogonal by Löwdin's method, and our own script averages over energy, so counts and shares are approximate.", "A shell's centre is the mean energy of the middle 80% of its filled states, over all its element's atoms, and its marks are the means around their 10% and 90% points. Its count includes its share of the bonds, so a formally empty shell has one too.", "Energies are from the valence-band top, and states are counted down to −17 eV. A shell may have gaps between its marks, so its centre is a mean and needn't be a level. Weight in a distant band can pull a mark far out, and the centre too.", "The shares of the highest filled and the lowest empty state are means over any states that are degenerate with them. Those within 0.3 eV can differ, since a flatter band nearby can outweigh that state.", "The rest of the states lies in shells that aren't named, such as most elements' outer s, or in no orbital, as between the atoms. Most metals' empty p shells aren't projected on, so their neighbours' counts and shares take in part of that weight.", "The empty d shells of Ba and Ca are projected on for the shares, and not for the counts.", "The d shells of Ba and Ca are wide enough to take in part of the neighbours' states, so their weight in the filled states can be too high.", "These states are calculated without spin–orbit coupling, which would split Ba 5p."], "values": {"filled_shells": {"Ba 5p": {"electrons_per_atom": 6.0, "centre_eV": -13.63, "lower_mark_eV": -13.8, "upper_mark_eV": -13.5}, "Ge 4s": {"electrons_per_atom": 1.7, "centre_eV": -7.23, "lower_mark_eV": -7.5, "upper_mark_eV": -6.4}, "Ge 4p": {"electrons_per_atom": 4.5, "centre_eV": -0.95, "lower_mark_eV": -2.1, "upper_mark_eV": -0.3}}, "shares_within_0.3_eV_of_the_valence_band_top_percent": {"Ge 4p": 67, "Ca 3d": 21, "Ba 5d": 7, "the rest": 5}, "shares_within_0.3_eV_of_the_conduction_band_bottom_percent": {"Ca 3d": 41, "Ba 5d": 35, "Ge 4p": 8, "Ge 4s": 2, "the rest": 15}, "shares_of_the_highest_filled_state_percent": {"Ge 4p": 82, "Ca 3d": 11, "Ba 5d": 2, "the rest": 5}, "shares_of_the_lowest_empty_state_percent": {"Ca 3d": 39, "Ba 5d": 36, "Ge 4p": 3, "Ge 4s": 3, "the rest": 19}}, "structure": {"cell": {"a": 4.972, "b": 9.083, "c": 8.188}, "sites": [["Ba", "2a", 0, 0.075, 0], ["Ca", "2a", 0, 0.3339, 0.3731], ["Ca", "2b", 0.5, 0.1827, 0.6647], ["Ca", "2b", 0.5, 0.4306, 0.0539], ["Ge", "2a", 0, 0.3604, 0.7438], ["Ge", "2b", 0.5, 0.1547, 0.2852]], "relaxed_in": "r²SCAN", "starting_structure": "a calculated one from the Alexandria database"}, "ground_state": {"method": "r²SCAN", "program": "our DFT code", "energy_above_hull_meV_per_atom": 22, "magnetic_order": "none"}, "notes_on_the_results": {"notes": ["The highest energy at which Ba 5p holds most of the states is −13.41 eV, and the next band begins 5.50 eV above that.", "The remaining notes are on the crystal's structure and ground state.", "At its size, the gap in r²SCAN is typically 20 to 40% too narrow, by our tests, and can be under half the real one."]}, "run_times": {"this_property": ["Our DFT code, r²SCAN single point with density of states, 2 runs (12 atoms, 96 k-points, 462-point k-mesh for the density of states): 49 to 54 s each on 16 vCPUs (AMD EPYC).", "Of these, the runs added for the analysis of the shells (methods run: r²SCAN) used 13 vCPU-minutes.", "Of these, the runs added for the analysis of the band edges (methods run: r²SCAN) used 14 vCPU-minutes.", "A calculation may also rest on runs that weren't added for it."]}}